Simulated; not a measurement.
{"formula": "RaAgO2", "space_group": "P4/mmm", "property": "optical response and colour of a metal", "method": {"name": "r²SCAN", "program": "dft", "known_error": "In our tests on 21 metals, its reflectance near 633 nm missed the measured one by 4 percentage points in the median, but by 19 to 28 in copper, TiN and AuAl₂, and in an earlier test by 38 in VN."}, "notes": ["The spectrum is that of independent particles, without local fields or spin–orbit coupling. The free electrons' damping isn't calculated, but taken as 0.1 eV. The transitions between bands are smeared by 0.1 eV, and their lifetimes, which would smooth peaks and dips, are left out.", "A reflectance is a flat surface's at normal incidence, and the colour is that of its mirror reflection in daylight. They and ε are means over polarisations. The film is free-standing and has that mean ε, and the sunlight is AM1.5G. The sphere is far smaller than the wavelength, and a value for a range is a mean over photon energy. The dip is the lowest clear local minimum from 390 to 750 nm, and its place is only rough.", "r²SCAN puts the filled d bands of Ag too high, so any transitions from them begin too low, in a true metal by some tenths of an eV.", "The lowest plasmon is taken as the first energy at which ε₁ rises through zero with an ε₂ under 2, or under 5 if that zero is sharp. The strongest peak of energy loss can lie far higher.", "The remaining notes are on the crystal's structure and ground state.", "Rough estimates, from structures that learned potentials relaxed, put some other structures of this formula higher, and DFT didn't calculate them.", "Nearly all the compounds of Ra from which the hull is built are copies of like elements' compounds, so a missing competing phase is likelier than usual."], "caution": "The crystal's structure or ground state is in some doubt; see the notes after the results.", "structure": {"cell": {"a": 4.308, "c": 3.847}, "sites": [["Ag", "1a", 0, 0, 0], ["Ra", "1d", 0.5, 0.5, 0.5], ["O", "2f", 0, 0.5, 0]], "relaxed_in": "r²SCAN", "starting_structure": "a guess, made by putting other elements into another crystal's structure, with its cell estimated from like compounds, by learned potentials and a fit to DFT's volumes"}, "values": {"unscreened_plasma_energy_of_free_electrons_eV": 4.12, "least_unscreened_plasma_energy_over_polarisations_eV": 0.29, "polarisation_of_plasmon_and_onset": "across c", "lowest_plasmon_eV": 2.32, "interband_onset_eV": 1.01, "width_of_clear_window_above_plasmon_eV": 0.0, "reflectance_percent": {"450 nm": 13, "550 nm": 21, "633 nm": 39, "650 nm": 42}, "permittivity_at_633_nm": {"ε1": 0.31, "ε2": 1.1}, "dip_in_reflectance": {"wavelength_nm": 490, "reflectance_percent": 9}, "interband_ε2": {"0.5 eV": 0.0, "0.75 eV": 0.16, "1 eV": 0.7, "1.25 eV": 0.96, "1.5 eV": 1.1, "2 eV": 0.92, "3 eV": 2.1, "5 eV": 1.6}, "colour_CIELAB": {"L*": 55, "a*": 21, "b*": 22, "C*": 30}, "sunlight_absorbed_by_an_opaque_piece_percent": 56, "daylight_through_a_10_nm_film_percent": 90, "width_of_hyperbolic_range_eV": 1.69, "absorption_of_a_small_sphere_in_water_um2_per_um3": {"400 to 700 nm": 23, "700 to 1350 nm": 18}, "mean_interband_ε2_from_800_to_2500_nm": 0.61}, "ground_state": {"method": "r²SCAN", "program": "dft", "energy_above_hull_meV_per_atom": 0, "magnetic_order": "none"}, "notes_on_the_results": {"notes": ["The free electrons' plasma energy is 4.12 eV (5.0 across c and 0.3 along c). The plasmon is given for light polarised across c, where the crystal conducts best. With the transitions between bands, the lowest plasmon lies at 2.32 eV, where that polarisation's ε₁ rises through zero and ε₂, with the free electrons' part, is 1.2. By axis, the lowest plasmons are: 2.32 eV across c and none under 8 eV along c.", "Up to 8 eV, the mean ε₂ of the transitions between bands has local peaks of 1.1 at 1.4 eV and 2.4 at 3.2 eV. For light polarised across c, the ε₂ of the transitions between bands first reaches 1 at 1.01 eV. It is over 1 at the plasmon, so no clear window, in which it would stay under 1, opens there.", "At 633 nm, by axis, ε is −1.9 + 1.7i across c and 4.7 + 0.06i along c. Depending on the polarisation, it reflects 51% across c and 14% along c, a contrast of 38 points by the unrounded values.", "Between 0.5 and 5 eV, a small sphere of it in water absorbs with its most prominent peak at 1.78 eV, where its cross-section for each volume is 71 μm² per μm³ and ε is −3.3 + 1.8i for the polarisation that absorbs most. The sphere's plasmon needs ε₁ near −3.5 and a small ε₂.", "From 0.3 eV, the lowest energy that is looked at, to 1.99 eV the crystal is hyperbolic: ε₁ is negative for one polarisation and positive for another, and in both larger in size than ε₂. The loss matters least at 0.80 eV, where ε is −33 + 5.2i across c and 4.4 + 0.06i along c. Its upper end is set by the negative ε₁, and just beyond it ε is −1.6 + 1.7i across c.", "The remaining notes are on the crystal's structure and ground state.", "By the formula's charges, there are holes on its Ag or its anions, which r²SCAN may spread too far. So the real crystal may have moments or a gap, as most other salts with such holes do in our calculations."]}, "run_times": {"this_property": ["r²SCAN single point with independent-particle optics (4 atoms, 784 k-points, 27 empty bands, k·p interpolation between the k-points): 12 min on 4 vCPUs (Intel Xeon)."]}}